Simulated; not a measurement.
{"formula": "K2Li4AsP", "space_group": "Pmm2", "property": "electric field gradients and quadrupole couplings", "method": {"name": "r²SCAN", "program": "dft", "known_error": "In our tests on 74 crystals, 83 quadrupole couplings of various elements lay typically 10% from the measured ones, and within 25% four times in five, though small ones can be far off."}, "notes": ["The gradients are for atoms at rest. Vzz is the tensor's principal value of largest size. A coupling is the size of eQVzz/h, for the isotope's tabulated quadrupole moment Q (Stone, IAEA, INDC(NDS)-0833, 2021). A site's number counts its element's sites in the structure's order.", "The remaining notes are on the crystal's structure and ground state.", "The gap in r²SCAN is typically 20 to 30% too narrow, by our tests."], "structure": {"cell": {"a": 4.381, "b": 6.604, "c": 6.213}, "sites": [["K", "1a", 0, 0, 0], ["K", "1d", 0.5, 0.5, 0.1963], ["Li", "2g", 0, 0.1909, 0.4978], ["Li", "2h", 0.5, 0.3007, 0.688], ["As", "1b", 0, 0.5, 0.7563], ["P", "1c", 0.5, 0, 0.4391]], "relaxed_in": "r²SCAN", "starting_structure": "a calculated one from the Open Quantum Materials Database"}, "values": {"sites": {"K1": {"Vzz_1e21_V_per_m2": 1.07, "asymmetry": 0.78, "isotope": "39K", "quadrupole_coupling_size_MHz": 1.57, "highest_NQR_line_MHz": 0.86}, "K2": {"Vzz_1e21_V_per_m2": -1.13, "asymmetry": 0.76, "isotope": "39K", "quadrupole_coupling_size_MHz": 1.65, "highest_NQR_line_MHz": 0.903}, "Li1": {"Vzz_1e21_V_per_m2": 0.32, "asymmetry": 0.12, "isotope": "7Li", "quadrupole_coupling_size_MHz": 0.306, "highest_NQR_line_MHz": 0.154}, "Li2": {"Vzz_1e21_V_per_m2": 0.32, "asymmetry": 0.17, "isotope": "7Li", "quadrupole_coupling_size_MHz": 0.305, "highest_NQR_line_MHz": 0.153}, "As": {"Vzz_1e21_V_per_m2": 6.94, "asymmetry": 0.62, "Vzz_axis": "along c", "isotope": "75As", "quadrupole_coupling_size_MHz": 52.2, "highest_NQR_line_MHz": 27.7}, "P": {"Vzz_1e21_V_per_m2": 2.63, "asymmetry": 0.32}}}, "ground_state": {"method": "r²SCAN", "program": "dft", "energy_above_hull_meV_per_atom": 5, "magnetic_order": "none"}, "notes_on_the_results": {"notes": ["By Löwdin's projections, As's p orbital along the axis of Vzz holds 1.62 electrons, and the two across it 1.66 each on average. These counts move charge from anions to cations, so they compare only between sites with like neighbours, and to about 0.03 electron. In our tests an imbalance of under 0.2 electron followed the gradient poorly."]}, "run_times": {"this_property": ["r²SCAN single point with electric field gradients (8 atoms, 192 k-points): 14 s on 4 vCPUs (Intel Xeon).", "r²SCAN single point (8 atoms, 192 k-points): 17 s on 4 vCPUs (Intel Xeon).", "Together these used 2.1 vCPU-minutes."]}}